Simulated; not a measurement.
{"formula": "Ca4Ga2Si5", "space_group": "P2/m", "property": "relaxed structure and formation energy", "method": {"name": "r²SCAN", "program": "dft", "known_error": "On alloys and other crystals with few anions or none in our tests, it missed measured formation enthalpies by 0.05 eV per atom and volumes by 1.5% on average. Its competing phases and elements may have used any of our builds. Put on one zero, their energies agreed within 0.13 meV per atom in nine of ten, but about one magnetic run in fifty ended in another state."}, "notes": ["A learned potential took the relaxation's first steps, and DFT finished it. No distortion of lower symmetry was looked for, except any that an order of spins or orbitals brings, so the crystal may be unstable against one.", "The hull is built from a list of measured and predicted phases of these elements, in the same method. Most of those were relaxed by a learned potential and then loosely by DFT, which in a few left the potential's cell as it was.", "The states at the Fermi level are averaged over about 0.1 eV.", "A label such as Ca1 counts that element's sites, in the structure's order.", "The formation energy is relative to fcc Ca, α-Ga and diamond Si.", "Our list of phases has no other structure of this formula, so none was compared."], "values": {"formation_energy_eV_per_atom": -0.422, "energy_above_hull_meV_per_atom": 98, "cohesive_energy_eV_per_atom": 3.82, "band_gap_eV": 0.0, "states_at_fermi_level_per_eV_per_atom": 0.25, "unenhanced_sommerfeld_coefficient_mJ_per_K2_per_mol_of_atoms": 0.59, "density_g_per_cm3": 3.04, "volume_Å3_per_atom": 21.86, "magnetic_order": "none", "dimensions_of_bonding": 3, "is_polar": false, "nearest_neighbours_Å": {"Ga–Ga": 2.36, "Si–Si": 2.36, "Ga–Si": 2.39, "Ca–Si": 3.01}, "neighbours": {"Ca1": "6 Si (2 at 3.06, 2 at 3.20 and 2 at 3.36 Å), 4 Ga (2 at 3.28 and 2 at 3.29 Å) and 5 Ca at 3.79 to 4.00 Å [2 more Si at 3.89 Å]", "Ca2": "8 Si at 3.01 to 3.27 Å, 2 Ga at 3.13 Å and 5 Ca at 3.77 to 4.00 Å", "Ga": "1 Ga at 2.36 Å, 2 Si at 2.39 Å and 6 Ca (2 at 3.13, 2 at 3.28 and 2 at 3.29 Å)", "Si1": "4 Si (2 at 2.78 and 2 at 2.86 Å) and 4 Ca at 3.09 Å", "Si2": "1 Ga at 2.39 Å, 2 Si at 2.46 and 2.86 Å and 6 Ca (2 at 3.06, 2 at 3.08 and 2 at 3.36 Å)", "Si3": "2 Si at 2.36 and 2.78 Å, 1 Ga at 2.39 Å and 6 Ca (2 at 3.01, 2 at 3.20 and 2 at 3.27 Å)"}, "lowest_mixture_of_other_formulas": [{"formula": "CaGaSi", "space_group": "P6_3/mmc", "share_of_atoms": 0.545, "formation_energy_eV_per_atom": -0.535, "structure_is_by_analogy": true}, {"formula": "Ca3Si4", "space_group": "P6_3/m", "share_of_atoms": 0.318, "formation_energy_eV_per_atom": -0.534, "structure_is_from": "the Materials Project"}, {"formula": "CaSi2", "space_group": "R-3m", "share_of_atoms": 0.136, "formation_energy_eV_per_atom": -0.431, "structure_is_from": "the Materials Project"}], "energy_above_that_mixture_meV_per_atom": 98}, "structure": {"cell": {"a": 6.908, "b": 4.44, "c": 7.849, "beta": 92.68}, "sites": [["Ca", "2m", 0.2306, 0, 0.3615], ["Ca", "2m", 0.2649, 0, 0.8685], ["Ga", "2n", 0.4198, 0.5, 0.6293], ["Si", "1b", 0, 0.5, 0], ["Si", "2n", 0.0747, 0.5, 0.6451], ["Si", "2n", 0.3882, 0.5, 0.1089]], "relaxed_in": "r²SCAN", "before_relaxation": {"source": "a calculated one from the Alexandria database", "space_group": "P2/m", "cell": {"a": 6.908, "b": 4.464, "c": 7.868, "beta": 92.59}, "sites": [["Ca", "2m", 0.2312, 0, 0.3609], ["Ca", "2m", 0.2646, 0, 0.8689], ["Ga", "2n", 0.4192, 0.5, 0.6309], ["Si", "1b", 0, 0.5, 0], ["Si", "2n", 0.071, 0.5, 0.6478], ["Si", "2n", 0.3844, 0.5, 0.1074]]}}, "notes_on_the_results": {"notes": ["No moments survive from a start with parallel spins.", "Its electrons could fill whole bands, but these overlap the next by at least 1.81 eV."]}, "run_times": {"relaxation_and_ground_state": ["The learned potential PET-MAD, first guess at the structure, which DFT may not use (11 atoms): 13 s on 4 vCPUs (AMD EPYC).", "r²SCAN single point, 2 runs (11 atoms): 11 s (144 k-points, light settings) and 16 s (48 k-points, spin-polarised) on 4 vCPUs (AMD EPYC).", "r²SCAN single point, 2 runs (11 atoms): 10 s (144 k-points, spin-polarised, light settings) and 13 s (360 k-points) on 16 vCPUs (AMD EPYC).", "r²SCAN relaxation (11 atoms, 168 k-points, 6 steps): 13 s on 16 vCPUs (AMD EPYC).", "r²SCAN single point with band energies (11 atoms, 200 k-points, bands at 261 k-points): 9 s on 16 vCPUs (AMD EPYC).", "Together these used 15 vCPU-minutes."]}}